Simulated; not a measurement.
{"formula": "Y2Zr2O7", "space_group": "P2_1", "property": "effective masses", "method": {"name": "r²SCAN without spin–orbit coupling or phonons, as the bare bands' conductivity masses, averaged over each edge's carriers at 300 K", "program": "The DFT code and BoltzTraP2 26.3.1"}, "notes": ["A carrier's mass is the harmonic mean over directions.", "The distance to the next band is the least at one k-point, among the states within 0.1 eV of the edge.", "A density-of-states mass gives the effective density of states at 300 K, and can lie under the conductivity mass where a band isn't parabolic.", "Coordinates of k are in the reciprocal axes of the conventional cell.", "The remaining notes are on the crystal's structure and ground state.", "The gap in r²SCAN is typically 20 to 30% too narrow, by our tests."], "caution": "Some of these results are doubtful; see the notes after them.", "values": {"electron_mass_mₑ": 4.2, "electron_masses_by_direction_mₑ": {"along b": 2.3, "along a": 3.9, "normal to the ab plane": 28}, "electron_density_of_states_mass_mₑ": 5.4, "effective_density_of_conduction_states_at_300_K_per_cm3": 3.2e+20, "conduction_bottom_at": "near k = (0, 0.39, 0)", "distance_to_the_next_conduction_band_eV": 0.0, "hole_mass_mₑ": 27, "hole_masses_by_direction_mₑ": {"at 3° from the normal to the bc plane": 21, "along b": 23, "at 3° from c": 44}, "hole_density_of_states_mass_mₑ": 14, "effective_density_of_valence_states_at_300_K_per_cm3": 1.3e+21, "valence_top_at": "near k = (0.2, 0.02, −0.08)", "distance_to_the_next_valence_band_eV": 0.0}, "structure": {"cell": {"a": 7.796, "b": 5.495, "c": 13.676, "beta": 98.46}, "sites": [["Y", "2a", 0.1366, 0, 0.0598], ["Y", "2a", 0.2391, 0.4514, 0.4284], ["Y", "2a", 0.2865, 0.9176, 0.6333], ["Y", "2a", 0.3617, 0.4366, 0.8971], ["Zr", "2a", 0.0262, 0.4363, 0.619], ["Zr", "2a", 0.0742, 0.9402, 0.8196], ["Zr", "2a", 0.4105, 0.4514, 0.1727], ["Zr", "2a", 0.4674, 0.9383, 0.3727], ["O", "2a", 0.0061, 0.5957, 0.3252], ["O", "2a", 0.0728, 0.7252, 0.5219], ["O", "2a", 0.0778, 0.225, 0.9168], ["O", "2a", 0.1369, 0.641, 0.7295], ["O", "2a", 0.154, 0.7196, 0.9342], ["O", "2a", 0.1698, 0.3092, 0.1741], ["O", "2a", 0.223, 0.0561, 0.3845], ["O", "2a", 0.2718, 0.3111, 0.586], ["O", "2a", 0.323, 0.0773, 0.7978], ["O", "2a", 0.3649, 0.7858, 0.1245], ["O", "2a", 0.416, 0.5885, 0.3269], ["O", "2a", 0.424, 0.2525, 0.0475], ["O", "2a", 0.4423, 0.7196, 0.5245], ["O", "2a", 0.474, 0.6479, 0.735]], "relaxed_in": "r²SCAN", "starting_structure": "a calculated one from the Materials Project"}, "ground_state": {"method": "r²SCAN", "program": "dft", "energy_above_hull_meV_per_atom": 71, "magnetic_order": "none"}, "notes_on_the_results": {"notes": ["The remaining notes are on the crystal's structure and ground state.", "Another structure of this formula, one from the Materials Project in space group Fd-3m, lies 16 meV per atom below the crystal."], "on_the_method": {"known_error": "We have no test on bands as narrow as its electrons' and holes', whose masses depend strongly on the functional, and whose real carriers often hop as small polarons."}}, "run_times": {"this_property": ["r²SCAN single point with band energies, 6 runs (44 atoms, 18 k-points): from 11 s (bands at 2 k-points) to 3.9 min (bands at 320 k-points) on 16 vCPUs (AMD EPYC), summing to 11 min.", "BoltzTraP2, band interpolation and Boltzmann transport (44 atoms, 16 bands, 369 irreducible k-points): 7 s on 4 vCPUs (AMD EPYC).", "Together these used 2.9 vCPU-hours."]}}